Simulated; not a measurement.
{"film": "amorphous In–Ga oxide (In:Ga = 1:5)", "defect": "two H in an oxygen vacancy", "method": "Plane-wave PAW DFT in VASP 6.6.1, with the potentials In_d, Ga_d_GW, Zn, O and H, at 450 eV, in a periodic amorphous cell of about 72 metal atoms, made self-consistent at the one k-point (¼, ¼, ¼). Each run begins with a rough one in PBEsol, which in a charged cell gives a BRMIX warning, as it starts from neutral atoms. Every run is a single point at a structure that r²SCAN relaxed in our DFT code, in a cell that a learned potential had quenched. A defect's structure is a minimum from a search about one site. It needn't be the lowest there, nor its charge the stable one. The cell has one defect for about 100 O, and a uniform background cancels any charge. Its O are matched to the perfect film's by the least movement, which also names any vacant site, and a distance from the defect is from the nearest of that site and its H. r²SCAN and LAK are meta-GGAs, and HSE06 is a screened hybrid. A shift is a core electron's binding energy, as XPS sees it, less its element's mean in the perfect cell. An initial-state shift has no hole, and is that of the depth of r²SCAN's 1s level, for the metals too. A shift with the hole comes from the cost in total energy of taking an electron from one atom's O 1s, In 3d, Ga 2p or Zn 2p shell and out of the cell, while the valence electrons relax, without spin, and the atoms and the other core electrons are held. That cost less the 1s level's depth is set against its mean over eight O, or two atoms of that metal, drawn at random from the perfect cell, and the difference is added to the initial-state shift. A defect's cell is aligned with the perfect one on the levels of the half of the atoms that lie furthest from the defect. The atoms described are any hydroxyl's O, the nearest metal to any H on metal and, where electrons are trapped, the nearby metal or pair of metals whose spheres gain most s electrons in r²SCAN. Beside an H, those must also match the metals that hold the electrons in our DFT code. If that leaves no O or no metal, the most changed one is added, which is that within 4 Å whose 1s level the defect moves most, up or down. In, Ga and Zn count as bonded to O within 2.65, 2.35 and 2.5 Å, and to H within 2.45, 2.2 and 2.25, and H to O within 1.3.", "film's_making": "The film is modelled by 8 cubic, periodic and stoichiometric cells of 180 atoms, with no surface and no hydrogen of their own. A learned potential cooled each from a melt, at 10 K/ps from 1,900 to 700 K, at no pressure. r²SCAN relaxed the cells to zero pressure, though a cube keeps a shear stress of about 1 GPa, and aged them: it put a vacancy (neutral, and +2) or a proton at each O, or a hydride beside each metal atom, relaxed, undid that and relaxed again, and kept any form that was over 0.04 eV lower with no O–O or metal–metal bond. A wider search can still find lower ones. A sputtered or ALD film isn't made so, and its structure may differ.", "known_errors": "An initial-state shift can have the wrong sign beside a defect: in our first 450 or so defects, r²SCAN's hole added 0.4 to 1.0 eV at a hydroxyl, and took 0.3 to 1.0 eV from a metal with trapped electrons, 0.2 ± 0.1 from a hydride's metal and 0.1 ± 0.2 from an O beside a vacancy. Beside a charged defect that was alone, with no free carriers, the shifts would be roughly 0.2 eV higher for each positive charge and lower for each negative one, which can be 100% of them, and that isn't added. The few drawn atoms leave the zero of the shifts with a hole unsure by about 0.04 eV, or 8% of a shift of 0.5 eV. In five defects' cells, a cutoff of 600 eV or four k-points moved r²SCAN's shifts by at most 0.01 eV, or 2% of their mean size. Between gases, such shifts were within about 5% of those of PySCF with all electrons, though each metal had only two or three gases. No larger cell was tried, and no second code has repeated a film.", "lab_check": "Against hydroxyls' measured O 1s shifts in eight crystalline hydroxides and oxyhydroxides, r²SCAN's were 14% (0.16 eV) off on average, mostly too small, which passes our bar of 25%. LAK's and HSE06's were 12% off. In amorphous InGaZnO₄, ZnGa₂O₄ and ZnAl₂O₄, seven separations of O 1s from a metal's line, less the same in that metal's own oxide, were 92% (0.23 eV) off in r²SCAN, which misses that bar, though the sources themselves scatter by 0.1 to 0.3 eV. The shifts of metal–metal bonds in GaSe and InSe had the right sign and were 33% too small, but are too few for a test. No shift at a vacancy or a hydride was checked.", "series": "XPS shifts: pairs of H in oxygen vacancies in amorphous In–Ga oxide (In:Ga = 1:5)", "cell": {"name": "cell 5, site 147", "atoms_with_no_defect": "In12 Ga60 O108", "side_Å": 12.96, "film's_density_g/cm³": 5.5}, "charge": "0", "hydrogen_is": "two H on metals", "metals_about_the_vacant_site_in_the_perfect_film": "Ga3", "atoms_within_4_Å_of_the_defect_or_described_below,_by_their_numbers_in_this_cell,_xyz_in_Å": "the vacant site: 0.97 0.67 -0.64; H 179: 0.00 0.00 0.00; H 180: 1.59 1.26 -0.66; Ga 43: -0.32 -0.82 -1.24; Ga 62: 0.56 2.55 -0.89; Ga 36: 2.10 0.21 0.77; O 97: 1.03 -0.90 1.95; O 78: 2.77 -1.09 -0.38; O 100: 1.91 2.98 -2.58; O 86: 1.72 3.80 -0.05; O 130: 1.83 1.66 1.93; O 72: -0.73 2.51 0.44; Ga 15: 2.93 1.51 -2.94; O 93: -1.57 -2.09 -0.68; O 127: -1.09 0.05 -2.66; O 166: 1.70 0.17 -3.38; O 87: 4.27 0.90 -1.78; O 85: 0.58 -2.21 -2.07; O 98: -2.96 0.89 0.07; In 10: -2.84 -1.20 0.63; O 144: 4.34 2.35 0.54; O 92: -0.53 3.06 -2.30; O 176: -1.75 -1.14 2.48; Ga 35: 2.51 3.41 1.59; Ga 68: -0.28 -0.21 3.28; Ga 60: 2.08 -2.67 -1.19; O 95: 3.80 -0.02 1.89; O 129: -0.97 1.53 3.13; Ga 63: -0.05 0.56 -4.11; Ga 29: 2.48 4.73 -1.38; Ga 48: 1.55 -2.67 1.98; Ga 65: -0.22 2.95 2.20; Ga 64: 4.50 -0.93 -1.43; Ga 42: -2.72 2.61 0.82", "atoms": [{"line": "O 1s of atom 93", "is": "the most changed O within 4 Å", "neighbours_(and_how_many_O_each_metal_has)": "Ga at 1.87 Å (3 O), Ga at 1.89 Å (5 O), In at 2.03 Å (5 O)", "from_the_defect_Å": 2.7, "in_the_perfect_film": "Ga at 1.88 Å (4 O), Ga at 1.95 Å (5 O), In at 2.07 Å (6 O)", "moved_from_there_Å": 0.42, "initial-state_shift_in_r²SCAN_eV": -0.38, "of_which_the_change_from_the_perfect_film_eV": -0.45, "shift_with_the_hole_eV": {"r²SCAN": -0.41, "LAK": -0.42, "HSE06": -0.41}}, {"line": "Ga 2p of atom 43", "is": "the nearest metal to an H on metal", "neighbours": "O at 1.83, 1.85 and 1.87 Å; H at 1.52 Å; nearest metal Ga at 2.83 Å", "from_the_defect_Å": 1.52, "in_the_perfect_film": "O at 1.82, 1.85, 1.85 and 1.88 Å; nearest metal Ga at 2.88 Å", "moved_from_there_Å": 0.35, "initial-state_shift_in_r²SCAN_eV": -0.34, "of_which_the_change_from_the_perfect_film_eV": -0.38, "shift_with_the_hole_eV": {"r²SCAN": -0.47, "LAK": -0.5, "HSE06": -0.51}}, {"line": "Ga 2p of atom 62", "is": "the nearest metal to an H on metal", "neighbours": "O at 1.85, 1.86, 1.90 and 2.21 Å; H at 1.67 Å; nearest metal Ga at 2.94 Å", "from_the_defect_Å": 1.67, "in_the_perfect_film": "O at 1.85, 1.85, 1.90, 1.90 and 2.23 Å; nearest metal Ga at 3.00 Å", "moved_from_there_Å": 0.13, "initial-state_shift_in_r²SCAN_eV": 0.04, "of_which_the_change_from_the_perfect_film_eV": 0.12, "shift_with_the_hole_eV": {"r²SCAN": -0.2, "LAK": -0.19, "HSE06": -0.19}}], "other_atoms_within_4_Å": {"columns": "the atom (and its neighbours), its distance from the defect in Å, its initial-state shift in r²SCAN, and the change in that from the perfect film, in eV", "rows": ["Ga 36 (4 O and 1 H, was 5 O) 1.85 0.50 0.36", "O 97 (Ga3) 2.38 0.21 -0.01", "O 78 (Ga3) 2.53 0.16 -0.06", "O 100 (Ga4) 2.60 0.09 0.01", "O 86 (Ga3) 2.62 0.06 -0.07", "O 130 (Ga3) 2.63 0.04 0.17", "O 72 (Ga3) 2.65 -0.48 0.06", "Ga 15 (4 O) 2.66 0.43 0.08", "O 127 (Ga3) 2.88 -0.05 -0.12", "O 166 (Ga3) 2.88 0.59 0.06", "O 87 (InGa3, was Ga3) 2.93 0.22 0.14", "O 85 (Ga3) 3.08 -0.26 -0.24", "O 98 (InGa2) 3.09 -0.37 0.06", "In 10 (5 O, was 6 O) 3.14 -0.15 -0.05", "O 144 (Ga2) 3.20 -0.28 0.12", "O 92 (InGa2) 3.23 -0.14 -0.02", "O 176 (InGa2) 3.24 -0.28 0.07", "Ga 35 (4 O) 3.25 -0.21 0.04", "Ga 68 (5 O) 3.29 -0.03 0.02", "Ga 60 (5 O) 3.56 -0.10 -0.07", "O 95 (Ga4) 3.61 0.47 0.14", "O 129 (InGa2) 3.62 -0.25 0.01", "Ga 63 (4 O) 3.62 0.13 -0.02", "Ga 29 (5 O) 3.66 -0.12 -0.11", "Ga 48 (4 O) 3.67 0.04 0.03", "Ga 65 (4 O) 3.68 -0.26 -0.01", "Ga 64 (5 O) 3.72 0.27 0.02", "Ga 42 (5 O) 3.86 -0.20 0.07"]}, "initial-state_shifts_in_r²SCAN_of_the_cell's_107_O": {"mean_change_from_the_perfect_film_of_the_17_within_4_Å_eV": -0.01, "greatest_eV": {"here": 0.8, "at_the_same_sites_in_the_perfect_film": 0.7}, "number_over_+0.8_eV": {"here": 0, "at_the_same_sites_in_the_perfect_film": 0}}, "mean_seconds_for_one_hole_on_16_vCPUs,_with_the_last_two_starting_from_r²SCAN's_orbitals": {"the start in PBEsol": 235, "r²SCAN": 381, "LAK": 447, "HSE06": 2521}, "run_times": ["r²SCAN ground state, with core levels and field gradients, in VASP, 2 runs (180 to 181 atoms): 736 to 761 s each on 16 vCPUs (AMD EPYC).", "single points with a core hole in r²SCAN, then LAK, then HSE06, in VASP, 3 runs (181 atoms): 2,647 to 4,191 s each on 16 vCPUs (AMD EPYC, Intel Xeon).", "LAK ground state, with core levels and field gradients, in VASP (181 atoms): 712 s on 16 vCPUs (Intel Xeon).", "HSE06 ground state, with core levels and field gradients, in VASP (181 atoms): 2,826 s on 16 vCPUs (AMD EPYC)."]}